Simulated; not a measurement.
{"formula": "Ca2Au7In", "space_group": "P-4m2", "property": "band gap", "method": {"name": "HSE06, without phonons or spin–orbit coupling", "program": "dft", "known_error": "In our tests HSE06 closed several narrow gaps, of up to 0.3 eV, and an optical one of 0.75 eV. A zero can also be false where the real crystal has a lower symmetry."}, "structure": {"cell": {"a": 4.025, "c": 13.376}, "sites": [["Ca", "2g", 0, 0.5, 0.241], ["Au", "1a", 0, 0, 0], ["Au", "1b", 0.5, 0.5, 0], ["Au", "1c", 0.5, 0.5, 0.5], ["Au", "2g", 0, 0.5, 0.6521], ["Au", "2g", 0, 0.5, 0.8514], ["In", "1d", 0, 0, 0.5]], "relaxed_in": "r²SCAN", "starting_structure": "a calculated one from the Alexandria database"}, "values": {"band_gap_eV": 0.0, "band_gap_with_spin_orbit_eV": null}, "ground_state": {"method": "r²SCAN", "program": "dft", "energy_above_hull_meV_per_atom": 52, "band_gap_eV": 0.0, "band_gap_with_spin_orbit_eV": 0.0, "magnetic_order": "none"}, "notes_on_the_results": {"notes": ["HSE06 with spin–orbit coupling wasn't run, since so plain a metal would have no gap with it either."]}, "run_times": {"this_property": ["HSE06 single point with band energies (10 atoms, 98 k-points, bands at 8 k-points): 32 s on 16 vCPUs (AMD EPYC)."]}}